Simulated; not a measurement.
{"formula": "Ca2Mn2C3", "space_group": "C2/m", "property": "magnetocrystalline anisotropy and orbital moments", "method": {"name": "r²SCAN with spin–orbit coupling, in the projected form, by second variation, summed by tetrahedra", "program": "dft", "known_error": "On 20 ferromagnetic metals in our tests, given their measured structures and orders, it had the measured easy direction for 16 and the anisotropy constant within a factor of two for 10, but another order can reverse its sign. r²SCAN has no unique form for spins that can tilt. On 60 random magnets with small cells, in the DFT code but with smearing, older PAW data and coarser k-meshes, the spin–orbit part in its multicollinear form, which we trust less, differed from the projected form's by a median of 21%, and had the other sign for 6. In the projected form, second variation came within 10% of self-consistent runs for 56 of the 58 of those that had both."}, "notes": ["In the calculated order, spins are opposed in all of the Mn–Mn pairs at 2.51 Å and in none at 3.45 Å. The real crystal's pattern can be another.", "The anisotropy is for 0 K, and includes the dipolar energy. We haven't tested the orbital moments against measurements.", "An element's sites are numbered as they come in the structure.", "The remaining notes are on the crystal's structure and ground state.", "r²SCAN can give a metal moments that are too large, or that the real one lacks, and can choose the wrong order."], "values": {"anisotropy_constant_MJ_per_m3": 0.35, "anisotropy_energy_meV_per_magnetic_atom": 0.1, "easy_axis": "[0.46 0 1]", "hard_axis": "b", "direction_is_clear_of_the_k_point_error": true, "orbital_moments_μB": {"spins along [0.46 0 1]": {"Mn": 0.001, "C2": -0.001}, "spins along [2 0 −1]": {"Mn": 0.011, "C2": -0.002}}}, "structure": {"cell": {"a": 10.203, "b": 3.454, "c": 6.326, "beta": 124.11}, "sites": [["Ca", "4i", 0.4287, 0, 0.6643], ["Mn", "4i", 0.1991, 0, 0.0815], ["C", "2a", 0, 0, 0], ["C", "4i", 0.2057, 0, 0.7774]], "relaxed_in": "r²SCAN", "starting_structure": "a calculated one from the Alexandria database"}, "ground_state": {"method": "r²SCAN", "program": "dft", "energy_above_hull_meV_per_atom": 109, "magnetic_order": "antiferromagnetic"}, "notes_on_the_results": {"notes": ["Spin–orbit coupling is added to the collinear state by second variation. In r²SCAN the spin moments within atomic spheres are Mn ±1.33, C1 ±0.19, C2 ±0.05 μB.", "The easiest direction is [0.46 0 1]. Spins along [2 0 −1] cost 0.102 meV per magnetic atom more, and along b, the hardest, 0.165. The barrier between the first two is K = 0.353 MJ/m³, to within about 0.013 from the k-points and how they are summed.", "In meV per magnetic atom, the energy along [2 0 −1] less that along [0.46 0 1] is made of +0.088 from spin–orbit coupling in second variation with smearing, −0.002 from removing the smearing and +0.016 from the dipolar fields between the atoms (without a sample's shape). Half the change in each element's spin–orbit energy is Ca +0.003, Mn +0.085, C +0.000. That splits what two elements cause together equally between them, and would add up to the first part if second order were exact.", "Orbital moments are means over a site's atoms, projected on orthogonalised (Löwdin) atomic orbitals, in second variation, and positive where parallel to the atom's spin.", "The dipolar part is summed over the spin density of the run without spin–orbit coupling. It leaves out each atom's field on itself, taking an atom to be all the points that lie nearest to it. With touching spheres as the atoms, it would be +0.021 meV per magnetic atom, in place of +0.016.", "In its projected form, r²SCAN sees the spin density only along the direction that is being tested, so a tilt of the spins away from that direction has no exchange field.", "The finest k-mesh has 1,800 points. The directions' energies are summed on it by tetrahedra, which have no smearing but converge more slowly with the k-mesh. The density, the spin and orbital moments and the elements' shares have a Gaussian smearing of 0.1 eV. The PAW data and the cutoff, of 528 eV, are the defaults of the DFT code."]}, "run_times": {"this_property": ["r²SCAN single point (14 atoms, 225 k-points, spin-polarised): 24 s on 4 vCPUs (Intel Xeon).", "NumPy and SciPy, dipolar sum over the spin density: 5 s on 4 vCPUs (Intel Xeon).", "r²SCAN single point with force-theorem magnetic anisotropy, continued from the converged state (14 atoms, 225 k-points, 1,800-point k-mesh for the non-self-consistent bands, spin-polarised): 8.3 min on 4 vCPUs (Intel Xeon).", "Together these used 35 vCPU-minutes."]}}